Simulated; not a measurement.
{"material": "amorphous Zn₆₆Si₂₅W₉ oxide", "family": "amorphous oxide semiconductors", "design": {"base": "Zn", "second": "W", "second_percent": 9, "third": "Si", "third_percent": 25, "fourth": null, "fourth_percent": 0}, "nominal_atomic_percent": {"O": 58.85, "Si": 10.29, "W": 3.7, "Zn": 27.16}, "method": "One cell of this glass, which learned potentials quenched from the melt and DFT then relaxed. One cell's values scatter about the glass's. Springs kept the hot anions from pairing. So fast a quench leaves more disorder than a real glass has, and the composition may really crystallise or unmix. VASP then calculated the cells in r²SCAN+rVV10 at one k-point, without spin. A cell counts as relaxed if no force is over 0.15 eV/Å. A learned potential proposes how the ions follow a strain or a field, and directions in which it slides are pinned. That can leave one cell's modulus a fifth too high. The moduli are Voigt's averages, an upper bound. Neighbours are counted within 1.32 times the cation's usual distance to its three nearest anions, and their means are over the cations. The mean bond length averages each kind of bond's median. The formation energy is from the elements' crystals and molecules, whose runs had their own cutoff and k-meshes, with no correction. The electrons' responses are plain r²SCAN's. The spectrum is of independent electrons on a finer mesh, with the empty bands raised by HSE06's shift. Tauc's line is fitted where α is 30,000 to 200,000 per cm, and no gap is given where it ends well below the cells' lowest transitions. The index is at 633 nm, from ε∞ in a finite field, with that spectrum's dispersion.", "check_against_measurements": {"summary": "Against measurements on dense films and bulk glasses of oxides and oxynitrides, this method's mean error, and its root-mean-square error in a change, were: density 1% low and 5% (45 cases); Young's modulus 18% low and 21% (29 cases); index 1% high and 3% (34 cases); dielectric constant κ 3% low and 37% (76 cases); Tauc gap 13% low and 23% (31 cases, and 1 with no value). Over amorphous materials of all sorts, they were 1% high and 2% for 50 bond lengths, and 1% high and 13% for 53 coordination numbers. No formation energy or thermal conductivity was compared.", "properties": {"density": {"bar": "met", "least_change_taken_as_resolved": "12%"}, "Young's modulus": {"bar": "missed, with an error in a change of 21% (23% among films), against a bar of 11% and 64% for predicting no change", "least_change_taken_as_resolved": "26%"}, "refractive index": {"bar": "missed, with an error in a change of 4.1% among films, against a bar of 3.5% and 19% for predicting no change", "least_change_taken_as_resolved": "7%"}, "dielectric constant κ": {"bar": "missed, with an error in a change of 37% (45% among films), against a bar of 15% and 90% for predicting no change", "least_change_taken_as_resolved": "57%"}, "mean bond length": {"bar": "missed, with an error in a change of 2.7% among films, against a bar of 2% and 22% for predicting no change", "least_change_taken_as_resolved": "4%"}, "mean coordination number": {"bar": "missed, with an error in a change of 13% (15% among films), against a bar of 10% and 69% for predicting no change", "least_change_taken_as_resolved": "17%"}}}, "atoms_in_the_cell": {"O": 60, "Si": 10, "W": 4, "Zn": 28}, "density_g_per_cm3": 4.889, "youngs_modulus_gpa": 84.29, "mean_coordination": 4.357, "mean_bond_length_angstrom": 1.903, "formation_energy_ev_per_atom": -2.085, "bulk_modulus_gpa": 78.42, "shear_modulus_gpa": 31.907, "failures": [], "structure_from_the_learned_potential": {"cubic_cell_side_angstrom": 11.067, "positions_angstrom": {"O": [[8.956, 5.233, 1.325], [8.951, 1.242, 7.557], [1.593, 0.022, 1.494], [7.234, 9.902, 7.613], [4.231, 3.306, 6.608], [9.415, 0.748, 3.728], [6.583, 7.633, 8.823], [1.655, 7.378, 8.745], [5.843, 10.662, 3.522], [10.278, 8.426, 5.941], [7.526, 0.272, 5.359], [0.414, 9.947, 3.764], [6.631, 7.156, 1.857], [1.057, 3.931, 9.35], [5.184, 9.855, 9.231], [2.342, 5.12, 7.062], [4.051, 2.808, 2.357], [2.281, 1.789, 7.543], [1.174, 1.788, 3.776], [4.144, 7.46, 7.359], [7.069, 2.033, 2.924], [9.726, 5.567, 5.606], [1.45, 7.12, 5.013], [9.357, 2.452, 9.942], [7.966, 10.356, 2.092], [8.658, 3.073, 5.278], [2.409, 3.831, 4.762], [5.458, 5.054, 8.414], [3.677, 6.045, 2.43], [0.093, 11.059, 6.312], [4.237, 5.556, 5.149], [9.682, 0.098, 0.071], [2.432, 10.009, 8.686], [3.688, 1.102, 5.285], [9.432, 7.927, 0.801], [3.105, 5.539, 10.903], [7.075, 2.575, 8.528], [3.297, 10.348, 3.341], [7.607, 8.357, 4.318], [2.182, 9.23, 6.173], [4.834, 0.917, 7.665], [11.041, 9.429, 9.105], [7.727, 9.51, 10.213], [6.673, 6.575, 6.154], [4.145, 9.265, 1.014], [6.182, 1.032, 0.089], [6.381, 4.972, 3.381], [0.086, 3.307, 5.853], [1.732, 8.804, 10.998], [10.787, 2.206, 1.088], [0.665, 1.191, 9.802], [5.925, 4.04, 0.444], [4.013, 2.446, 10.181], [1.905, 8.069, 2.432], [0.176, 4.248, 3.388], [9.36, 3.875, 7.698], [4.945, 9.719, 5.761], [9.87, 6.973, 3.142], [0.267, 5.91, 1.092], [4.696, 8.181, 3.744]], "Si": [[6.685, 9.299, 9.022], [4.602, 9.783, 4.168], [8.7, 2.559, 8.464], [10.431, 1.479, 10.73], [9.907, 6.572, 1.553], [1.469, 8.875, 9.372], [3.74, 1.733, 6.733], [9.633, 4.061, 6.106], [3.343, 4.495, 5.955], [0.948, 3.241, 4.375]], "W": [[5.672, 6.604, 7.623], [2.45, 9.51, 1.545], [0.553, 9.496, 5.452], [7.577, 0.393, 3.487]], "Zn": [[4.799, 7.56, 1.706], [1.164, 3.512, 7.533], [6.276, 6.867, 4.028], [6.856, 0.818, 7.374], [1.902, 5.599, 9.453], [2.113, 7.156, 6.857], [2.186, 2.408, 9.72], [5.78, 3.455, 9.633], [5.67, 2.255, 1.396], [2.116, 6.295, 1.277], [9.706, 9.252, 10.437], [0.044, 0.712, 2.58], [9.511, 1.017, 5.736], [6.919, 9.373, 5.801], [7.753, 0.094, 0.203], [4.864, 0.657, 9.792], [9.01, 7.286, 5.02], [3.107, 7.008, 4.078], [3.989, 9.839, 7.485], [7.443, 3.692, 4.077], [10.592, 4.036, 1.448], [4.456, 4.483, 3.298], [3.894, 3.98, 0.514], [7.011, 5.308, 1.383], [3.136, 1.376, 3.49], [0.159, 6.035, 4.194], [8.02, 8.424, 2.182], [0.928, 0.186, 8.139]]}}, "structure_relaxed_by_dft": {"cubic_cell_side_angstrom": 10.895, "positions_angstrom": {"O": [[8.927, 5.29, 1.37], [9.541, 1.506, 7.434], [1.541, 0.128, 1.784], [7.295, 9.818, 7.493], [4.15, 3.054, 6.704], [9.416, 0.327, 3.592], [6.785, 7.355, 8.322], [1.555, 7.485, 8.931], [5.692, 10.497, 3.426], [10.197, 8.297, 5.816], [7.397, 0.662, 5.183], [0.785, 9.455, 3.654], [6.329, 6.902, 1.656], [1.006, 4.112, 9.477], [5.176, 9.26, 8.998], [2.475, 5.093, 7.165], [3.869, 2.353, 2.453], [1.978, 1.873, 7.637], [1.044, 2.008, 3.849], [4.212, 7.385, 7.407], [7.239, 1.544, 2.494], [9.445, 5.672, 5.18], [1.622, 7.117, 5.207], [9.053, 2.782, 9.696], [7.708, 9.91, 1.768], [8.928, 3.012, 4.795], [2.643, 3.945, 4.792], [5.455, 4.994, 8.344], [3.763, 5.703, 2.736], [0.161, 0.01, 5.996], [4.655, 5.435, 5.686], [9.16, 0.367, 10.75], [2.679, 9.978, 9.252], [3.15, 0.886, 5.432], [9.354, 7.78, 0.397], [3.3, 5.986, 0.02], [7.017, 2.113, 8.06], [3.224, 9.95, 3.526], [7.78, 8.999, 4.217], [2.146, 9.143, 6.599], [4.529, 0.759, 7.659], [0.061, 9.647, 8.904], [7.55, 9.217, 10.089], [6.759, 6.852, 5.74], [3.776, 9.059, 1.106], [5.555, 0.713, 10.688], [6.462, 4.618, 3.374], [0.235, 3.778, 5.797], [1.237, 8.871, 0.298], [10.288, 2.321, 1.173], [0.498, 1.364, 9.846], [5.651, 3.985, 0.723], [3.881, 2.779, 9.986], [1.94, 7.578, 2.525], [0.654, 4.559, 3.229], [8.863, 4.005, 7.279], [4.993, 9.644, 5.786], [9.975, 7.162, 2.909], [0.405, 5.893, 0.846], [4.791, 7.935, 3.848]], "Si": [[6.717, 8.953, 8.738], [4.658, 9.532, 4.191], [8.573, 2.599, 8.138], [10.0, 1.742, 10.563], [9.896, 6.635, 1.379], [1.421, 9.003, 9.542], [3.382, 1.6, 6.806], [9.469, 4.189, 5.768], [3.488, 4.398, 6.115], [1.137, 3.497, 4.377]], "W": [[5.628, 6.36, 7.213], [2.136, 9.3, 1.948], [0.729, 9.282, 5.44], [7.589, 10.819, 3.367]], "Zn": [[4.45, 7.046, 1.256], [1.072, 3.766, 7.636], [6.084, 6.47, 3.807], [6.382, 0.605, 6.801], [1.551, 5.849, 9.924], [2.158, 7.065, 7.126], [2.058, 2.454, 9.741], [5.363, 1.97, 9.056], [4.833, 2.129, 0.873], [2.139, 5.727, 1.714], [9.571, 9.401, 10.196], [10.875, 0.988, 2.554], [9.38, 1.086, 5.506], [6.849, 8.893, 5.864], [7.305, 0.225, 0.232], [4.252, 10.161, 10.418], [8.843, 7.459, 4.563], [3.185, 6.886, 4.164], [3.871, 9.653, 7.511], [7.44, 3.05, 3.638], [10.494, 4.114, 1.546], [4.68, 4.03, 2.707], [4.491, 4.646, 10.178], [7.051, 5.039, 1.383], [2.95, 1.184, 3.59], [0.259, 6.284, 4.179], [7.483, 8.179, 0.941], [0.346, 0.554, 7.993]]}}, "run_times": ["melt and quench on the learned potential PET-MAD-S 1.6 (with VASP's single points, to correct its pressure), 6 runs (99 to 102 atoms): 1,779 to 3,825 s each on 16 vCPUs (AMD EPYC, Intel Xeon).", "r²SCAN+rVV10 relaxation in VASP, 6 runs (99 to 102 atoms): 802 to 5,619 s each on 16 vCPUs (AMD EPYC, Intel Xeon).", "r²SCAN response to a field in VASP, 4 runs (99 to 100 atoms): 3,057 to 4,876 s each on 16 vCPUs (AMD EPYC).", "r²SCAN+rVV10 force constants in VASP, 4 runs (99 to 100 atoms): 1,107 to 1,481 s each on 16 vCPUs (AMD EPYC).", "r²SCAN+rVV10 elastic constants in VASP, 6 runs (99 to 102 atoms): 1,733 to 2,941 s each on 16 vCPUs (AMD EPYC).", "HSE06 levels in VASP, 4 runs (99 to 100 atoms): 204 to 472 s each on 16 vCPUs (AMD EPYC, Intel Xeon).", "r²SCAN optical spectrum in VASP, 4 runs (99 to 100 atoms): 972 to 1,778 s each on 16 vCPUs (AMD EPYC, Intel Xeon).", "r²SCAN response to a field in VASP (again, by damped steps, as the Born charges had missed their sum rule) (100 atoms): 4,280 s on 16 vCPUs (AMD EPYC)."]}